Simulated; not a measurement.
{"formula": "Y6MgRu5", "space_group": "Immm", "property": "relaxed structure and formation energy", "method": {"name": "r²SCAN", "program": "dft", "known_error": "On alloys and other crystals with few anions or none in our tests, it missed measured formation enthalpies by 0.05 eV per atom and volumes by 1.5% on average. Its competing phases and elements may have used any of our builds. Put on one zero, their energies agreed within 0.13 meV per atom in nine of ten, but about one magnetic run in fifty ended in another state."}, "notes": ["A learned potential took the relaxation's first steps, and DFT finished it. No distortion of lower symmetry was looked for, except any that an order of spins or orbitals brings, so the crystal may be unstable against one.", "The hull is built from a list of measured and predicted phases of these elements, in the same method. Most of those were relaxed by a learned potential and then loosely by DFT, which in a few left the potential's cell as it was.", "In our tests the cohesive energies of 22 transition metals missed by 0.4 eV per atom on average, and a compound carries its elements' errors in proportion.", "The states at the Fermi level are averaged over about 0.1 eV.", "A label such as Y1 counts that element's sites, in the structure's order.", "The formation energy is relative to hcp Y (ferromagnetic in r²SCAN, unlike the real metal; the moments lower that metal by about 40 meV per Y atom), hcp Mg and hcp Ru.", "Our list of phases has no other structure of this formula, so none was compared."], "values": {"formation_energy_eV_per_atom": -0.283, "energy_above_hull_meV_per_atom": 31, "cohesive_energy_eV_per_atom": 5.11, "band_gap_eV": 0.0, "states_at_fermi_level_per_eV_per_atom": 0.57, "unenhanced_sommerfeld_coefficient_mJ_per_K2_per_mol_of_atoms": 1.33, "density_g_per_cm3": 7.2, "volume_Å3_per_atom": 20.44, "magnetic_order": "none", "dimensions_of_bonding": 3, "is_polar": false, "nearest_neighbours_Å": {"Y–Ru": 2.91, "Y–Mg": 3.06}, "neighbours": {"Y1": "6 Ru (2 at 2.91, 2 at 2.92 and 2 at 2.99 Å), 2 Mg at 3.06 Å and 5 Y (1 at 3.22 and 4 at 3.50 Å)", "Y2": "7 Ru at 2.93 to 3.03 Å, 1 Mg at 3.09 Å and 6 Y at 3.31 to 3.58 Å", "Mg": "8 Y (4 at 3.06 and 4 at 3.09 Å) and 6 Ru (4 at 3.38 and 2 at 3.46 Å)", "Ru1": "8 Y (4 at 2.92 and 4 at 3.02 Å), 4 Ru at 3.44 Å and 2 Mg at 3.46 Å", "Ru2": "8 Y (2 at 2.93, 2 at 2.99 and 4 at 3.03 Å), 2 Mg at 3.38 Å and 4 Ru (2 at 3.46 and 2 at 3.49 Å)", "Ru3": "8 Y (2 at 2.91, 2 at 2.94 and 4 at 2.96 Å) and 6 Ru (2 at 3.44, 2 at 3.46 and 2 at 3.49 Å)"}, "lowest_mixture_of_other_formulas": [{"formula": "Y3MgRu2", "space_group": "P4/mmm", "share_of_atoms": 0.5, "formation_energy_eV_per_atom": -0.303, "structure_is_by_analogy": true}, {"formula": "Y3Ru2", "space_group": "I4/mmm", "share_of_atoms": 0.312, "formation_energy_eV_per_atom": -0.331, "structure_is_by_analogy": true}, {"formula": "YRu2", "space_group": "P6_3/mmc", "share_of_atoms": 0.188, "formation_energy_eV_per_atom": -0.314, "structure_is_from": "the Materials Project"}], "energy_above_that_mixture_meV_per_atom": 31}, "structure": {"cell": {"a": 4.876, "b": 6.925, "c": 14.526}, "sites": [["Y", "4g", 0, 0.2673, 0], ["Y", "8l", 0, 0.2413, 0.3268], ["Mg", "2b", 0, 0.5, 0.5], ["Ru", "2c", 0.5, 0.5, 0], ["Ru", "4i", 0, 0, 0.1614], ["Ru", "4j", 0.5, 0, 0.3333]], "relaxed_in": "r²SCAN", "before_relaxation": {"source": "a calculated one from the Alexandria database", "space_group": "Immm", "cell": {"a": 4.899, "b": 6.97, "c": 14.573}, "sites": [["Y", "4g", 0, 0.267, 0], ["Y", "8l", 0, 0.2412, 0.3267], ["Mg", "2b", 0, 0.5, 0.5], ["Ru", "2c", 0.5, 0.5, 0], ["Ru", "4i", 0, 0, 0.1607], ["Ru", "4j", 0.5, 0, 0.3334]]}}, "notes_on_the_results": {"notes": ["No lower state came from starting with parallel or opposed spins."]}, "run_times": {"relaxation_and_ground_state": ["The learned potential PET-MAD, first guess at the structure, which DFT may not use (12 atoms): 11 s on 4 vCPUs (AMD EPYC).", "r²SCAN single point, 8 runs (12 atoms): from 11 s (135 k-points, light settings) to 26 s (135 k-points, spin-polarised, light settings) on 4 vCPUs (AMD EPYC), summing to 2.6 min.", "r²SCAN single point, 5 runs: from 8 s (12 atoms, 360 k-points) to 51 s (24 atoms, 120 k-points, spin-polarised, light settings) on 16 vCPUs (AMD EPYC), summing to 2.2 min.", "r²SCAN relaxation (12 atoms, 160 k-points, 4 steps): 10 s on 16 vCPUs (AMD EPYC).", "r²SCAN single point with band energies (12 atoms, 192 k-points, bands at 175 k-points): 15 s on 16 vCPUs (AMD EPYC).", "Together these used 53 vCPU-minutes."]}}